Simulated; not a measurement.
{"formula": "Dy4Ni10Ga21", "space_group": "C2/m", "property": "plasma frequency and Fermi velocity", "method": {"name": "r²SCAN", "program": "Our DFT code and BoltzTraP2 26.3.1", "known_error": "In our tests on 28 metals, its plasma frequencies missed the measured ones by 13% in the median and were mostly too high, most of all in the magnets Fe and FeSn, at 1.7 and 2.6 times the measured."}, "notes": ["BoltzTraP2 interpolated the bands from 6166 irreducible k-points. The sums over the Fermi surface are at 300 K, without spin–orbit coupling. The plasma frequency is Drude's, unscreened. All electrons are taken to have one mean free path λ, which isn't calculated. Correlations that make electrons heavier are left out.", "The remaining notes are on the crystal's structure and ground state.", "Dy is calculated as trivalent, with its 4f electrons held in the core, so their moment and levels are left out. Its PAW file is pslibrary's, regenerated with an added f projector that was set by agreement with VASP."], "structure": {"cell": {"a": 20.736, "b": 4.049, "c": 15.282, "beta": 124.86}, "sites": [["Dy", "4i", 0.2709, 0, 0.6772], ["Dy", "4i", 0.3805, 0, 0.1674], ["Ni", "4i", 0.0015, 0, 0.6848], ["Ni", "4i", 0.153, 0, 0.3894], ["Ni", "4i", 0.2508, 0, 0.8854], ["Ni", "4i", 0.3683, 0, 0.3964], ["Ni", "4i", 0.4761, 0, 0.8941], ["Ga", "2a", 0, 0, 0], ["Ga", "4i", 0.04, 0, 0.8687], ["Ga", "4i", 0.1017, 0, 0.4984], ["Ga", "4i", 0.1131, 0, 0.204], ["Ga", "4i", 0.1261, 0, 0.694], ["Ga", "4i", 0.2032, 0, 0.0033], ["Ga", "4i", 0.2528, 0, 0.2062], ["Ga", "4i", 0.2994, 0, 0.4971], ["Ga", "4i", 0.3831, 0, 0.9472], ["Ga", "4i", 0.4348, 0, 0.7044], ["Ga", "4i", 0.4946, 0, 0.41]], "relaxed_in": "r²SCAN", "starting_structure": "a calculated one from the Materials Project"}, "values": {"plasma_frequency_eV": 3.64, "rms_fermi_velocity_1e5_m_per_s": 5.21, "resistivity_times_mean_free_path_1e-16_ohm_m2": 20.5, "lowest_plasma_frequency_eV": 1.76, "highest_plasma_frequency_eV": 5.55, "resistivity_times_mean_free_path_along_best_axis_1e-16_ohm_m2": 9.27, "resistivity_times_mean_free_path_along_worst_axis_1e-16_ohm_m2": 71.4}, "ground_state": {"method": "r²SCAN", "program": "our DFT code", "energy_above_hull_meV_per_atom": 9, "magnetic_order_without_4f_moments": "none"}, "notes_on_the_results": {"notes": ["The plasma frequency is 5.55 eV along b, 2.43 at 3° from c and 1.76 at 3° from the normal to the bc plane, with a root mean square of 3.64. On their own k-mesh, these sums have 0.28 states per eV and atom at the Fermi level.", "The resistivity times λ is 9.27 × 10⁻¹⁶ Ω m² along b, 41.0 at 5° from c and 71.4 at 5° from the normal to the bc plane, with a harmonic mean of 20.5."]}, "run_times": {"this_property": ["Our DFT code, r²SCAN single point with band energies, 25 runs (35 atoms, 96 k-points): from 42 s (bands at 111 k-points) to 12 min (bands at 561 k-points) on 16 vCPUs, summing to 1.8 h.", "BoltzTraP2, band interpolation and Boltzmann transport, 5 runs (35 atoms, 15 bands): from 3 s (43 irreducible k-points) to 21 s (2,093 irreducible k-points) on 4 vCPUs (Intel Xeon), summing to 37 s.", "BoltzTraP2, band interpolation and Boltzmann transport (35 atoms, 15 bands, 6,166 irreducible k-points): 89 s on 32 vCPUs (Intel Xeon).", "Together these used 30 vCPU-hours."]}}